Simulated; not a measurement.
{"subject": "A step of wet etching: the Si–O bond of Si(OH)₂F–OSi(OH)₃, attacked in water by HF, with no further water molecules", "context": "The cluster is a free molecule that stands for one site of SiO₂, with no lattice to hold it. The etchant is met in dilute HF. Clusters and etchants are crossed systematically, so this needn't be a workable etch, and one step's rate isn't a film's etch rate.", "cluster_smiles": "O[Si](O)(O)[O:2][Si:1](O)(O)F", "etchant_smiles": "[FH:3]", "numbered_atoms": "1 is the centre, 2 leaves it, and 3 or an atom like it attacks. Protons on N, O, S and halogens are free to move, so the names are of the starting forms.", "total_charge": 0, "method": {"search": "A learned potential (OrbMol-v2), with a correction for the solvent that we fitted to DFT, searched at random for the complexes, intermediates and saddles, with protons passing directly or by way of the other molecules. It kept only paths on which the named etchant breaks the named bond, though a water may bind the centre too, and which leave the cluster's other bonds whole. So an attack by another of the molecules, on another bond or on a capping group may be faster. Most of that search ran on a quicker network that we taught to copy the potential, which then refined the lowest. All structures are closed shells, so no path by way of radicals, or of the solid's own electrons and holes, was searched.", "structures_and_vibrations": "B3LYP-D4 in PySCF, in a C-PCM continuum of water with SMD's radii (but at least 2 Å for metals), then converged the lowest candidates, followed each saddle downhill to both its ends by relaxations in short steps, and gave the vibrations, by differences of its forces. Its basis is def2-SVP on H to F, and def2-TZVP on heavier atoms without the main groups' f functions, with diffuse functions on N, chalcogens and halogens. Every structure, vibration and energy here is from DFT or beyond. ", "energies": "Final energies are single points by PySCF, in the def2-TZVPD basis with density fitting, in SMD's continuum of water at 25 °C, with SMD18's radii for Br and I and at least 2 Å for each metal. Elements past Kr have def2's scalar-relativistic core potentials, and there is no other relativity, no spin–orbit coupling and no counterpoise correction. The second continuum is C-PCM, with 1.2 times the van der Waals radii (1.32 Å for H, and at least 2.4 Å for metals) and no surface tensions. The values in a vacuum are on the same structures. There most ions with two or more negative charges don't bind their last electrons, which only the basis holds in. CCSD(T) is a composite estimate of its basis limit in a vacuum, with ωB97M-V's solvation energy added: Hartree–Fock in quadruple zeta, MP2's correlation extrapolated from triple and quadruple zeta (both by PySCF), and Psi4's DLPNO-CCSD(T) less its local MP2 in triple zeta, with its normal cut-offs, but for a tight one on pairs and looser ones on triples. The bases are jun-cc-pV(n+d)Z for H, B to F and Al to Cl, cc-pwCVnZ for the d block, and aug-cc-pwCVnZ less its highest diffuse shell for the heavier p block, with core potentials from Cu on. The d block's outer cores and the heavier p block's d shells are correlated, and other cores are frozen. On 14 small reactions of ours, the local approximation was 0.014 eV (0.6% of their mean size) from canonical CCSD(T) on average, and at most 0.04 eV (3%), and bound every complex a little too weakly.", "charges_and_bond_orders": "Charges, Wiberg's bond orders (both in intrinsic atomic orbitals) and frontier levels are ωB97M-V's in SMD. Atoms are numbered by their lines in that point's own structure, and angles are in degrees.", "free_energies": "A free energy adds to each method's energy the zero-point and thermal terms of a rigid rotor and harmonic oscillator, with Grimme's free-rotor entropy for soft modes, at 1 mol/L. Each state is the lowest arrangement that was found for it, with no symmetry number or entropy of conformers, so values are for one bond. Changes of conformer and of hydrogen bonds, the moves of protons away from an intermediate's centre or within the reactants' and products' complexes, and a metal's uptake of water are all taken to be fast.", "barriers_and_rates": "The barrier is the largest rise in free energy along the path, from the separate reactants, their complex, or any intermediate that is reached before that rise's top. B3LYP-D4, with estimated thermal terms, judges which minima off the path are so reached. But where such a minimum seemed deep enough to raise the barrier, and its way in lay within about 30 kJ/mol of that top, ωB97M-V at 25 °C settles it for all methods. Every method's barrier is along the path that is lowest by ωB97M-V, which needn't be its own lowest. Rates are Eyring's, with no tunnelling or recrossing. The continuum is that of pure water at 25 °C at every temperature, which is a rough stand-in for a hot or concentrated bath, and its own entropy is counted in the energy. Bringing molecules together costs a gas's entropy here, so a barrier from the separate reactants probably grows too fast with temperature, by roughly 15 kJ/mol in 100 K, and these rates give no reliable activation energy."}, "known_errors": "These calculations missed their check against measurements, in every method. On 31 measured rates of molecules in water, ωB97M-V's barriers are 13 kJ/mol (17%) off on average, which is over a hundredfold in rate. It orders 49 of 53 clearly different pairs of molecules' rates rightly, but its differences are about as far off as the measured ones are large. Against 19 etch rates of Si, Ge and their compounds, each taken as one site's barrier, it's 27 kJ/mol (30%) off, and orders only 16 of 21 clear pairs rightly, so it doesn't predict selectivities. Its 22 activation energies are 30 kJ/mol (51%) too low on average. No molecule tested an oxidation, fluoride's attack on Si, or any bond of Si or Ge but Si–O, and nothing tested HfO₂, ZrO₂, a low-k film or any III–V compound but AlN. For Si–O bonds, ωB97M-V's barriers are 13 kJ/mol (19%) too high on average for four methylsiloxanes with H₃O⁺ and OH⁻, but 30 (30%) too low against six etch rates of silica. In our own tests, three new searches in place of the one, with an earlier and less thorough way of following them up, moved 102 barriers by 4 kJ/mol (6%) on average, 13 of them by over 10, and by at most 26. Converging and vibrating the structures again in a triple-zeta basis on every atom moved 21 smaller cases' barriers by 1.2 kJ/mol (1.4%) on average, and by at most 4. The forces leave out the grid's response. Adding it, on a finer grid, moved 34 structures' free energies by 0.3 kJ/mol on average (0.4% of a typical barrier), and by at most 3.", "separate_reactants": {"about": "The zero of every level is the cluster alone at 1 mol/L, and the etchant together with its waters at 1 mol/L, each in the continuum.", "cluster": {"centre": "Si6", "centre's_charge": 2.04, "centre's_neighbours": [{"atoms": "Si6–O5", "group": "O(Si), which leaves", "length_ang": 1.609, "bond_order": 0.73, "charge": -1.03, "hydrogen_bonds_accepted": 0}, {"atoms": "Si6–O7", "group": "OH", "length_ang": 1.621, "bond_order": 0.78, "charge": -0.91, "hydrogen_bonds_accepted": 0, "angle_from_the_leaving_atom": 114}, {"atoms": "Si6–O8", "group": "OH", "length_ang": 1.618, "bond_order": 0.78, "charge": -0.91, "hydrogen_bonds_accepted": 0, "angle_from_the_leaving_atom": 109}, {"atoms": "Si6–F9", "group": "F", "length_ang": 1.608, "bond_order": 0.63, "charge": -0.58, "hydrogen_bonds_accepted": 0, "angle_from_the_leaving_atom": 106}], "highest_filled_eV": -11.588, "lowest_empty_eV": 0.46, "imaginary_modes_counted_as_real_per_cm": ["20i"]}, "etchant_with_its_waters": {"molecules": "HF", "highest_filled_eV": -14.328}}, "mechanism": "associative: the centre takes a new group, and the bond breaks afterwards", "lowest_path_found": [{"point": "the reactants' complex", "molecules": "Si₂H₅O₆F + HF", "free_energy_at_25_C_kJ_per_mol": {"ωB97M-V": 4.2, "PBE0-D3(BJ)": -0.6, "r²SCAN-D4": -2.9, "LC-ωPBE-D3(BJ)": 4.4, "CCSD(T)": 6.4, "ωB97M-V in C-PCM": 3.9}, "energy_without_thermal_terms_by_ωB97M-V_kJ_per_mol": -35.4, "centre": "Si6", "centre's_charge": 2.03, "centre's_neighbours": [{"atoms": "Si6–O5", "group": "O(Si), which leaves", "length_ang": 1.611, "bond_order": 0.71, "charge": -1.02, "hydrogen_bonds_accepted": 0}, {"atoms": "Si6–O7", "group": "OH", "length_ang": 1.614, "bond_order": 0.79, "charge": -0.92, "hydrogen_bonds_accepted": 0, "angle_from_the_leaving_atom": 113}, {"atoms": "Si6–O8", "group": "OH", "length_ang": 1.619, "bond_order": 0.78, "charge": -0.91, "hydrogen_bonds_accepted": 0, "angle_from_the_leaving_atom": 114}, {"atoms": "Si6–F9", "group": "F", "length_ang": 1.608, "bond_order": 0.62, "charge": -0.59, "hydrogen_bonds_accepted": 0, "angle_from_the_leaving_atom": 105}], "imaginary_modes_counted_as_real_per_cm": ["1i"]}, {"point": "saddle 1", "what": "Between the two ends of its descents, Si6–F10 forms and H16 moves from F10 to O8.", "unstable_mode_per_cm": "288i", "that_mode_mostly_changes": ["F10–H16", "Si6–F10"], "free_energy_at_25_C_kJ_per_mol": {"ωB97M-V": 90.9, "PBE0-D3(BJ)": 91.7, "r²SCAN-D4": 82.7, "LC-ωPBE-D3(BJ)": 93.3, "CCSD(T)": 102.1, "ωB97M-V in C-PCM": 99.2}, "energy_without_thermal_terms_by_ωB97M-V_kJ_per_mol": 42.8, "centre": "Si6", "centre's_charge": 2.03, "centre's_neighbours": [{"atoms": "Si6–O5", "group": "O(Si), which leaves", "length_ang": 1.595, "bond_order": 0.78, "charge": -1.01, "hydrogen_bonds_accepted": 0}, {"atoms": "Si6–O7", "group": "OH", "length_ang": 1.612, "bond_order": 0.81, "charge": -0.89, "hydrogen_bonds_accepted": 0, "angle_from_the_leaving_atom": 122}, {"atoms": "Si6–O8", "group": "OH₂", "length_ang": 1.74, "bond_order": 0.52, "charge": -0.68, "hydrogen_bonds_accepted": 0, "angle_from_the_leaving_atom": 110}, {"atoms": "Si6–F9", "group": "F", "length_ang": 1.605, "bond_order": 0.62, "charge": -0.59, "hydrogen_bonds_accepted": 0, "angle_from_the_leaving_atom": 105}, {"atoms": "Si6–F10", "group": "F", "length_ang": 2.324, "bond_order": 0.17, "charge": -0.69, "hydrogen_bonds_accepted": 1, "angle_from_the_leaving_atom": 87}], "other_changing_bonds": [{"atoms": "F10–H16", "length_ang": 1.576, "bond_order": 0.13}]}, {"point": "intermediate 1", "what": "an adduct", "molecules": "Si₂H₆O₆F₂", "free_energy_at_25_C_kJ_per_mol": {"ωB97M-V": 0.1, "PBE0-D3(BJ)": 3.0, "r²SCAN-D4": -4.2, "LC-ωPBE-D3(BJ)": 3.8, "CCSD(T)": 4.5, "ωB97M-V in C-PCM": 2.0}, "energy_without_thermal_terms_by_ωB97M-V_kJ_per_mol": -47.5, "centre": "Si6", "centre's_charge": 2.01, "centre's_neighbours": [{"atoms": "Si6–O5", "group": "O(Si), which leaves", "length_ang": 1.632, "bond_order": 0.69, "charge": -1.03, "hydrogen_bonds_accepted": 0}, {"atoms": "Si6–O7", "group": "OH₂", "length_ang": 2.026, "bond_order": 0.32, "charge": -0.7, "hydrogen_bonds_accepted": 0, "angle_from_the_leaving_atom": 86}, {"atoms": "Si6–O8", "group": "OH", "length_ang": 1.644, "bond_order": 0.75, "charge": -0.91, "hydrogen_bonds_accepted": 0, "angle_from_the_leaving_atom": 122}, {"atoms": "Si6–F9", "group": "F", "length_ang": 1.618, "bond_order": 0.61, "charge": -0.59, "hydrogen_bonds_accepted": 0, "angle_from_the_leaving_atom": 116}, {"atoms": "Si6–F10", "group": "F", "length_ang": 1.66, "bond_order": 0.56, "charge": -0.62, "hydrogen_bonds_accepted": 0, "angle_from_the_leaving_atom": 96}], "imaginary_modes_counted_as_real_per_cm": ["7i"]}, {"point": "saddle 2", "what": "Between the two ends of its descents, Si6–O5 breaks and H14 moves from O7 to O5.", "unstable_mode_per_cm": "1342i", "that_mode_mostly_changes": ["O5–H14", "O7–H14"], "free_energy_at_25_C_kJ_per_mol": {"ωB97M-V": 95.1, "PBE0-D3(BJ)": 91.3, "r²SCAN-D4": 83.1, "LC-ωPBE-D3(BJ)": 94.8, "CCSD(T)": 104.7, "ωB97M-V in C-PCM": 96.3}, "energy_without_thermal_terms_by_ωB97M-V_kJ_per_mol": 55.0, "centre": "Si6", "centre's_charge": 2.02, "centre's_neighbours": [{"atoms": "Si6–O5", "group": "O(Si), which leaves", "length_ang": 1.908, "bond_order": 0.39, "charge": -0.97, "hydrogen_bonds_accepted": 0}, {"atoms": "Si6–O7", "group": "OH₂", "length_ang": 1.736, "bond_order": 0.56, "charge": -0.78, "hydrogen_bonds_accepted": 0, "angle_from_the_leaving_atom": 73}, {"atoms": "Si6–O8", "group": "OH", "length_ang": 1.628, "bond_order": 0.79, "charge": -0.91, "hydrogen_bonds_accepted": 0, "angle_from_the_leaving_atom": 95}, {"atoms": "Si6–F9", "group": "F", "length_ang": 1.645, "bond_order": 0.57, "charge": -0.62, "hydrogen_bonds_accepted": 0, "angle_from_the_leaving_atom": 165}, {"atoms": "Si6–F10", "group": "F", "length_ang": 1.617, "bond_order": 0.61, "charge": -0.59, "hydrogen_bonds_accepted": 0, "angle_from_the_leaving_atom": 89}], "other_changing_bonds": [{"atoms": "O5–H14", "length_ang": 1.239, "bond_order": 0.37}, {"atoms": "O7–H14", "length_ang": 1.196, "bond_order": 0.41}]}, {"point": "the products' complex", "molecules": "SiH₄O₄ + SiH₂O₂F₂", "free_energy_at_25_C_kJ_per_mol": {"ωB97M-V": -6.9, "PBE0-D3(BJ)": -10.5, "r²SCAN-D4": -14.9, "LC-ωPBE-D3(BJ)": -3.5, "CCSD(T)": -6.5, "ωB97M-V in C-PCM": -6.1}, "energy_without_thermal_terms_by_ωB97M-V_kJ_per_mol": -50.4, "centre": "Si6", "centre's_charge": 2.07, "centre's_neighbours": [{"atoms": "Si6–O5", "group": "OH(Si), which leaves", "length_ang": 3.647, "bond_order": 0, "charge": -0.88, "hydrogen_bonds_accepted": 1}, {"atoms": "Si6–O7", "group": "OH", "length_ang": 1.606, "bond_order": 0.81, "charge": -0.93, "hydrogen_bonds_accepted": 0}, {"atoms": "Si6–O8", "group": "OH", "length_ang": 1.606, "bond_order": 0.81, "charge": -0.93, "hydrogen_bonds_accepted": 0}, {"atoms": "Si6–F9", "group": "F", "length_ang": 1.601, "bond_order": 0.63, "charge": -0.58, "hydrogen_bonds_accepted": 0}, {"atoms": "Si6–F10", "group": "F", "length_ang": 1.601, "bond_order": 0.63, "charge": -0.58, "hydrogen_bonds_accepted": 0}]}], "barrier": {"at_25_C_kJ_per_mol": {"ωB97M-V": 95.1, "PBE0-D3(BJ)": 92.3, "r²SCAN-D4": 87.2, "LC-ωPBE-D3(BJ)": 94.8, "CCSD(T)": 104.7, "ωB97M-V in C-PCM": 99.2}, "range_over_the_methods_kJ_per_mol": 17.5, "that_range_as_percent_of_ωB97M-V's_barrier": 18, "by_ωB97M-V_it_runs": "from the separate reactants to saddle 2", "its_parts_by_ωB97M-V_kJ_per_mol": {"energy_in_a_vacuum": 49.6, "the_continuum": 5.4, "zero_point_energy": 5.2, "thermal_enthalpy": -5.5, "minus_T_times_entropy": 40.5}, "the_same_rise_by_the_structures'_B3LYP-D4_kJ_per_mol": 105.7}, "rates": [{"celsius": 25, "barrier_by_ωB97M-V_kJ_per_mol": 95.1, "log10_of_the_rate_per_second_with_1_mol_per_L_of_etchant": {"ωB97M-V": -3.9, "PBE0-D3(BJ)": -3.4, "r²SCAN-D4": -2.5, "LC-ωPBE-D3(BJ)": -3.8, "CCSD(T)": -5.6, "ωB97M-V in C-PCM": -4.6}, "log10_of_the_dilute_rate_constant_from_the_separate_reactants_by_ωB97M-V_L_per_mol_s": -3.9}, {"celsius": 80, "barrier_by_ωB97M-V_kJ_per_mol": 102.4, "log10_of_the_rate_per_second_with_1_mol_per_L_of_etchant": {"ωB97M-V": -2.3, "PBE0-D3(BJ)": -1.8, "r²SCAN-D4": -0.5, "LC-ωPBE-D3(BJ)": -2.2, "CCSD(T)": -3.7, "ωB97M-V in C-PCM": -2.9}}], "another_path": {"mechanism": "associative: the centre takes a new group, and the bond breaks afterwards", "points": ["the reactants' complex", {"point": "saddle 3", "what": "Between the two ends of its descents, Si6–F10 forms and H16 moves from F10 to O5.", "unstable_mode_per_cm": "708i", "that_mode_mostly_changes": ["F10–H16", "O5–H16"], "free_energy_at_25_C_kJ_per_mol": {"ωB97M-V": 102.2, "PBE0-D3(BJ)": 101.9, "r²SCAN-D4": 92.7, "LC-ωPBE-D3(BJ)": 102.5, "CCSD(T)": 114.9, "ωB97M-V in C-PCM": 104.7}, "energy_without_thermal_terms_by_ωB97M-V_kJ_per_mol": 64.2, "centre": "Si6", "centre's_charge": 2.0, "centre's_neighbours": [{"atoms": "Si6–O5", "group": "OH(Si), which leaves", "length_ang": 1.729, "bond_order": 0.52, "charge": -0.89, "hydrogen_bonds_accepted": 0}, {"atoms": "Si6–O7", "group": "OH", "length_ang": 1.622, "bond_order": 0.79, "charge": -0.9, "hydrogen_bonds_accepted": 0, "angle_from_the_leaving_atom": 116}, {"atoms": "Si6–O8", "group": "OH", "length_ang": 1.622, "bond_order": 0.79, "charge": -0.9, "hydrogen_bonds_accepted": 0, "angle_from_the_leaving_atom": 116}, {"atoms": "Si6–F9", "group": "F", "length_ang": 1.622, "bond_order": 0.58, "charge": -0.6, "hydrogen_bonds_accepted": 0, "angle_from_the_leaving_atom": 96}, {"atoms": "Si6–F10", "group": "F", "length_ang": 2.099, "bond_order": 0.24, "charge": -0.62, "hydrogen_bonds_accepted": 1, "angle_from_the_leaving_atom": 69}], "other_changing_bonds": [{"atoms": "O5–H16", "length_ang": 1.113, "bond_order": 0.49}, {"atoms": "F10–H16", "length_ang": 1.291, "bond_order": 0.28}]}, {"point": "intermediate 2", "what": "an adduct", "molecules": "Si₂H₆O₆F₂", "free_energy_at_25_C_kJ_per_mol": {"ωB97M-V": 21.4, "PBE0-D3(BJ)": 27.3, "r²SCAN-D4": 19.4, "LC-ωPBE-D3(BJ)": 26.1, "CCSD(T)": 28.7, "ωB97M-V in C-PCM": 23.5}, "energy_without_thermal_terms_by_ωB97M-V_kJ_per_mol": -27.2, "centre": "Si6", "centre's_charge": 2.0, "centre's_neighbours": [{"atoms": "Si6–O5", "group": "OH(Si), which leaves", "length_ang": 2.016, "bond_order": 0.3, "charge": -0.83, "hydrogen_bonds_accepted": 0}, {"atoms": "Si6–O7", "group": "OH", "length_ang": 1.647, "bond_order": 0.72, "charge": -0.89, "hydrogen_bonds_accepted": 0, "angle_from_the_leaving_atom": 81}, {"atoms": "Si6–O8", "group": "OH", "length_ang": 1.64, "bond_order": 0.75, "charge": -0.91, "hydrogen_bonds_accepted": 0, "angle_from_the_leaving_atom": 84}, {"atoms": "Si6–F9", "group": "F", "length_ang": 1.618, "bond_order": 0.61, "charge": -0.59, "hydrogen_bonds_accepted": 0, "angle_from_the_leaving_atom": 85}, {"atoms": "Si6–F10", "group": "F", "length_ang": 1.658, "bond_order": 0.56, "charge": -0.62, "hydrogen_bonds_accepted": 0, "angle_from_the_leaving_atom": 178}]}, {"point": "saddle 4", "what": "Between the two ends of its descents, Si6–O5 breaks.", "unstable_mode_per_cm": "132i", "that_mode_mostly_changes": ["O5–Si6"], "free_energy_at_25_C_kJ_per_mol": {"ωB97M-V": 21.9, "PBE0-D3(BJ)": 28.2, "r²SCAN-D4": 20.0, "LC-ωPBE-D3(BJ)": 28.2, "CCSD(T)": 29.0, "ωB97M-V in C-PCM": 23.6}, "energy_without_thermal_terms_by_ωB97M-V_kJ_per_mol": -25.7, "centre": "Si6", "centre's_charge": 2.02, "centre's_neighbours": [{"atoms": "Si6–O5", "group": "OH(Si), which leaves", "length_ang": 2.194, "bond_order": 0.22, "charge": -0.85, "hydrogen_bonds_accepted": 0}, {"atoms": "Si6–O7", "group": "OH", "length_ang": 1.637, "bond_order": 0.73, "charge": -0.89, "hydrogen_bonds_accepted": 0, "angle_from_the_leaving_atom": 79}, {"atoms": "Si6–O8", "group": "OH", "length_ang": 1.632, "bond_order": 0.76, "charge": -0.91, "hydrogen_bonds_accepted": 0, "angle_from_the_leaving_atom": 81}, {"atoms": "Si6–F9", "group": "F", "length_ang": 1.608, "bond_order": 0.62, "charge": -0.58, "hydrogen_bonds_accepted": 0, "angle_from_the_leaving_atom": 82}, {"atoms": "Si6–F10", "group": "F", "length_ang": 1.64, "bond_order": 0.58, "charge": -0.61, "hydrogen_bonds_accepted": 0, "angle_from_the_leaving_atom": 179}]}, "the products' complex"], "barrier_at_25_C_kJ_per_mol": {"ωB97M-V": 102.2, "PBE0-D3(BJ)": 102.5, "r²SCAN-D4": 96.8, "LC-ωPBE-D3(BJ)": 102.5, "CCSD(T)": 114.9, "ωB97M-V in C-PCM": 104.7}}, "net_reaction": {"about": "That bond's reaction with the neutral reagent, between separate molecules in the continuum with no explicit water, each at 1 mol/L but for water, which is pure. Against eight measured equilibria, ωB97M-V's net reactions are 28 kJ/mol (109%) too favourable for the four in which HF replaces a borate's OH, and 6 (47%) off on average for the rest. Against the NBS tables (Wagman et al., J. Phys. Chem. Ref. Data 11, Suppl. 2, 1982), ωB97M-V in SMD hydrates a lone HF 14 kJ/mol (43%) too weakly, and a water 4 kJ/mol (16%) too strongly, which by itself makes the side with HF too high.", "smiles": "F + O[Si](O)(O)O[Si](O)(O)F >> O[Si](O)(F)F + O[Si](O)(O)O", "free_energy_at_25_C_kJ_per_mol": {"ωB97M-V": -26.9, "PBE0-D3(BJ)": -25.4, "r²SCAN-D4": -29.9, "LC-ωPBE-D3(BJ)": -23.7, "CCSD(T)": -26.3, "ωB97M-V in C-PCM": -23.3}, "energy_without_thermal_terms_by_ωB97M-V_kJ_per_mol": -18.4}, "other_saddles_or_held_points": {"about": "These are the structures' own B3LYP-D4 energies, with no thermal terms, above the reactants' complex. None is on the paths above.", "list": [{"between": ["the reactants' complex", "an adduct"], "is_a_saddle": true, "energy_kJ_per_mol": 61.2, "changing_bonds_ang": ["O–H 1.10", "Si–F 1.95", "F–H 1.27"]}, {"between": ["the products' complex", "an adduct"], "is_a_saddle": true, "energy_kJ_per_mol": 111.1, "changing_bonds_ang": ["O–Si 2.62"]}]}, "starts_in_the_search": 11013, "series": ["Si–OSi(OH)₃, with OH or F on the centre, in which what changes is the number of F groups on the centre", "M(OH)₂F–OM(OH)₃, in which what changes is the element M", "Si(OH)₂F–OSi(OH)₃ with each etchant"], "structures_ang": {"the separate cluster": ["O -1.373 -2.008 1.056", "Si -1.193 -0.834 -0.059", "O -0.459 -1.336 -1.431", "O -2.723 -0.322 -0.278", "O -0.245 0.373 0.488", "Si 1.176 1.127 0.499", "O 1.483 1.993 -0.837", "O 2.341 0.025 0.709", "F 1.125 2.130 1.755", "H -0.593 -2.498 1.358", "H -0.848 -2.066 -1.935", "H -2.898 0.391 -0.910", "H 0.929 2.752 -1.075", "H 3.277 0.275 0.660"], "the reactants' complex": ["O -1.568 -0.225 -1.160", "Si -0.252 0.781 -1.186", "O 0.482 0.801 -2.631", "O -0.657 2.334 -0.952", "O 0.688 0.181 -0.019", "Si 1.251 -0.435 1.359", "O 0.164 -1.349 2.124", "O 1.738 0.684 2.423", "F 2.520 -1.327 0.937", "F -1.866 -2.102 0.433", "H -1.794 -1.373 -0.225", "H 0.822 -0.023 -3.014", "H -1.119 2.598 -0.142", "H -0.581 -1.736 1.617", "H 2.479 1.273 2.212", "H -2.306 -0.083 -1.776"], "saddle 1": ["O 1.090 1.350 -2.523", "Si 1.181 0.221 -1.353", "O 2.787 0.109 -1.107", "O 0.487 -1.190 -1.757", "O 0.437 0.755 0.017", "Si -0.718 0.623 1.110", "O -2.258 0.942 0.758", "O -0.414 -0.736 2.154", "F -0.394 1.762 2.194", "F -1.241 -1.408 0.111", "H 0.224 1.562 -2.905", "H 3.120 -0.548 -0.478", "H -0.237 -1.453 -1.121", "H -2.699 0.300 0.178", "H -0.606 -0.770 3.113", "H -0.760 -1.519 1.608"], "intermediate 1": ["O -0.119 -0.820 -2.637", "Si 0.293 -1.130 -1.093", "O -0.971 -1.654 -0.181", "O 1.478 -2.232 -1.256", "O 0.789 0.187 -0.293", "Si 0.536 1.413 0.754", "O -0.648 0.126 1.777", "O -0.814 2.348 0.702", "F 1.409 1.390 2.116", "F 1.550 2.491 0.001", "H -0.844 -0.205 -2.822", "H -1.464 -2.460 -0.397", "H 1.902 -2.597 -0.465", "H -1.026 -0.603 1.225", "H -0.689 3.220 0.296", "H -1.382 0.526 2.272"], "saddle 2": ["O -1.272 2.170 -1.214", "Si -1.209 0.619 -0.729", "O -1.945 -0.168 -1.949", "O -1.902 0.339 0.732", "O 0.324 0.120 -0.468", "Si 1.326 -1.004 0.702", "O 2.380 0.275 0.186", "O 0.298 -0.846 1.955", "F 2.521 -1.751 1.551", "F 1.091 -2.243 -0.311", "H -0.927 2.866 -0.635", "H -2.031 -1.132 -1.908", "H -2.861 0.399 0.863", "H 1.459 0.615 -0.499", "H -0.572 -0.436 1.766", "H 3.320 0.177 -0.043"], "the products' complex": ["O -2.220 0.311 2.116", "Si -1.583 0.452 0.626", "O -1.076 -0.969 -0.022", "O -2.795 1.141 -0.210", "O -0.180 1.305 0.601", "Si 2.434 -0.690 -0.975", "O 1.860 0.807 -1.076", "O 1.482 -1.756 -0.243", "F 2.806 -1.162 -2.459", "F 3.850 -0.720 -0.229", "H -1.698 -0.101 2.821", "H -1.720 -1.666 -0.224", "H -2.672 1.344 -1.150", "H 1.128 1.080 -0.465", "H -0.134 2.170 1.038", "H 0.517 -1.548 -0.148"], "saddle 3": ["O 0.597 2.309 1.359", "Si -0.050 1.647 0.036", "O 0.755 2.088 -1.293", "O -1.631 1.888 -0.211", "O 0.211 0.007 0.351", "Si -0.038 -1.516 -0.429", "O -1.304 -2.381 0.102", "O 1.280 -2.205 -1.077", "F -0.693 -0.903 -1.781", "F 0.845 -1.782 1.456", "H 0.576 3.267 1.501", "H 0.383 1.930 -2.175", "H -2.289 1.625 0.452", "H -1.208 -2.832 0.954", "H 1.914 -2.613 -0.468", "H 0.652 -0.527 1.223"], "intermediate 2": ["O 2.525 1.387 1.016", "Si 1.557 0.228 0.425", "O 1.571 -1.048 1.431", "O 2.119 -0.030 -1.076", "O -0.016 0.841 0.363", "Si -1.650 -0.165 -0.257", "O -0.504 -1.304 -0.576", "O -1.898 1.161 -1.190", "F -2.141 -0.046 1.280", "F -2.961 -1.046 -0.759", "H 2.494 1.613 1.957", "H 0.964 -1.778 1.228", "H 1.594 -0.610 -1.650", "H -0.810 -2.158 -0.917", "H -2.711 1.147 -1.718", "H -0.133 1.804 0.443"], "saddle 4": ["O 2.615 1.353 1.055", "Si 1.576 0.258 0.454", "O 1.548 -1.044 1.430", "O 2.132 -0.003 -1.054", "O 0.028 0.889 0.422", "Si -1.728 -0.229 -0.270", "O -0.534 -1.304 -0.585", "O -1.918 1.127 -1.158", "F -2.148 -0.106 1.277", "F -3.027 -1.098 -0.770", "H 2.557 1.612 1.987", "H 0.906 -1.739 1.210", "H 1.579 -0.552 -1.631", "H -0.797 -2.169 -0.938", "H -2.715 1.161 -1.712", "H -0.076 1.846 0.282"]}, "run_times": ["search by a learned potential (OrbMol-v2) plus a model of solvation, 2 runs (14 to 16 atoms): 110 to 1,055 s each on 16 vCPUs (AMD EPYC, Intel Xeon).", "convergence of saddles, with the descents to their ends, by B3LYP-D4 in C-PCM water, in PySCF, 7 runs (16 atoms): 284 to 659 s each on 8 vCPUs (AMD EPYC, Intel Xeon).", "relaxation of the lowest candidates by B3LYP-D4 in C-PCM water, in PySCF, 5 runs (14 to 16 atoms): 211 to 366 s each on 8 vCPUs (AMD EPYC, Intel Xeon).", "vibrations by B3LYP-D4 in C-PCM water, in PySCF, 9 runs (14 to 16 atoms): 170 to 257 s each on 16 vCPUs (AMD EPYC, Intel Xeon).", "def2-TZVPD single points in PySCF, in four functionals in SMD water, and in ωB97M-V also in C-PCM and a vacuum, 15 runs (2 to 16 atoms): 11 to 526 s each on 4 vCPUs (AMD EPYC, Intel Xeon).", "search by a learned potential (OrbMol-v2) plus a model of solvation, 3 runs (2 to 9 atoms): 11 to 208 s each on 4 vCPUs (AMD EPYC).", "relaxation of the lowest candidates by B3LYP-D4 in C-PCM water, in PySCF, 3 runs (2 to 9 atoms): 12 to 57 s each on 4 vCPUs (AMD EPYC).", "vibrations by B3LYP-D4 in C-PCM water, in PySCF, 3 runs (2 to 9 atoms): 7 to 62 s each on 4 vCPUs (AMD EPYC)."]}